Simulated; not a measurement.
{"title": "On bare MgO(100), NbCl₅ converts the oxide: one Mg atom leaves with Cl ligands, and the rest of the reagent stays", "sort": "conversion", "process": "A model of a step in thermal atomic layer etching. Materials and reagents are varied systematically, so this pair needn't be a known or workable etch.", "surface": "bare MgO(100). The reacting atom is one of the top Mg atoms, chosen for its low coordination. It starts with 5 O as neighbours.", "notation": "Each energy is that of its equation's right side less the left, so it's negative where energy is released. What isn't in square brackets is a gas.", "series": [{"series": "On oxides, NbCl₅ converts the oxide: a metal atom leaves with Cl ligands, and the rest of the reagent stays", "what_changes": "the surface", "here": "bare MgO(100)"}, {"series": "On the (100) face of a rock-salt oxide, NbCl₅ converts the oxide: a metal atom leaves with Cl ligands, and the rest of the reagent stays", "what_changes": "the compound", "here": "MgO"}, {"series": "On bare MgO(100), a reagent converts the oxide: one Mg atom leaves with Cl ligands, and the rest of the reagent stays", "what_changes": "the reagent", "here": "NbCl₅"}], "method": {"slab": "The slab was cut from the bulk crystal, with 3 planes, of which the lowest is held. Its back is bare and relaxed. For this record DFT relaxed all but the 32 held atoms of the slab's 96 (Mg₄₈O₄₈), in a periodic cell of 11.87 by 11.87 Å at 90° (1.41 nm²) that is 25 Å high.", "dft": "Plane-wave PAW DFT in our DFT code, with a cutoff of 570 eV (around which the plane waves fade out), the Γ point alone, Gaussian smearing of 0.02 eV and a dipole correction. Each gas is one molecule in a box, at the same cutoff. Structures were converged on r²SCAN+rVV10's own forces, to 0.03 eV/Å unless a doubt says otherwise, by our optimiser, in which a learned potential only chooses the next point. Each energy is then a single point with a search for lower electronic states, magnetic ones included. The values in HSE06-D3(BJ), rev-vdW-DF2, RPBE and ωB97M-V are such single points on r²SCAN+rVV10's structures, and not those methods' own minima or saddles. RPBE has no dispersion term, so can put a state that dispersion binds, as it does a large adsorbed molecule, far too high.", "search": "Each changed surface was searched with the potential PET-MAD-S 1.6, learned from r²SCAN without spin, with D3(BJ) added, in 480 relaxations from random starts, short hot dynamics, ligands placed anew and hops of anions. Only forms in which every ligand is whole and bonded to some metal atom or the new centre, and no other metal atom has moved by over 1.6 Å, were counted. Those counts include a deeper search, from new starts and with more moves of anions, for the surface with 1 Nb in place of its Mg atom, and 3 Cl adsorbed. Molecules' shapes and spins were searched with the learned potential OrbMol-v2. DFT relaxed the lowest one or few of each, and its own lowest is given. A lower form may exist."}, "known_errors": ["This sort of step hasn't been checked against measurements on surfaces.", "A search with twice the effort and another seed led DFT to a form of one of the changed surfaces over 0.1 eV lower in 11 of 46 repeated cases (by up to 1.33 eV). Those repeats were made without any deeper search. On halides, slabs with 1.5 to 2.1 times the atoms changed 12 cases' energies by 0.076 eV on average (2.1% of their mean size), and by at most 0.22. VASP, on the same structures and where it found the same total moments, changed 26 cases' energies by 0.035 eV on average (1.3% of their mean size), and by at most 0.18. A finer k-mesh changed 24 cases' energies by 0.007 eV on average (0.2% of their mean size), and by at most 0.08.", "With two or more ligands on the atom, one search alone can miss a far lower form. ", "Molecules and crystals passed our check of the changes between like cases, against measured or tabulated enthalpies, which include the vibrations that these energies lack. r²SCAN+rVV10's mean errors, with their shares of the enthalpies' mean size, were 0.17 eV (5%) for 19 sublimations of halides, 0.10 eV (9%) for 13 gaseous dimers and adducts, 0.31 eV (33%) for 9 gas reactions that each exchange two to four F for Cl (half of it from InF₃ alone) and 0.33 eV (35%) for 4 reactions that form gaseous acetylacetonates. In the first two groups its values mostly lie above the enthalpies. On r²SCAN+rVV10's structures the four shares were 4, 8, 50 and 52% in HSE06-D3(BJ); 11, 10, 39 and 46% in rev-vdW-DF2; 43, 42, 41 and 53% in RPBE; 4, 5, 35 and 24% in ωB97M-V.", "Energies are electronic ones, extrapolated to no smearing, with no zero-point, thermal or entropy terms and no spin–orbit coupling. They hold for this slab and coverage, and the slab's size wasn't varied for this case.", "These are differences between minima. No barrier was calculated, nor any decomposition of the ligands, and each gas is the one written molecule, though some would condense or form larger ones.", "A conversion counts from the free reagent and the bare surface, so it includes the binding of all that stays. The merely adsorbed reagent may lie far lower, so a negative value doesn't show that the oxide is etched."], "values": [{"quantity": "energy of the conversion", "definition": "[the starting surface] + NbCl₅ → [the surface with 1 Nb in place of its Mg atom, and 3 Cl adsorbed] + MgCl₂", "eV": {"r²SCAN+rVV10": -1.42, "HSE06-D3(BJ)": -1.83, "rev-vdW-DF2": -1.2, "RPBE": -0.73, "ωB97M-V": -1.81}, "agreement": "The 4 methods with dispersion agree on the sign, and span 0.63 eV, or 44% of r²SCAN+rVV10's value. RPBE, without dispersion, has the same sign as r²SCAN+rVV10."}], "states": {"about": "All of these are r²SCAN+rVV10's, unless a key names another method. An atom's number is its place in the cell, and a bonded neighbour is any atom within about 1.3 times the sum of the covalent radii. A slab's gap and edges are those of the whole thin slab at its k-points, surface states and underside included, so they aren't the material's own. Where a molecule has no bound empty level, its LUMO is a state of its box. The dipole is the whole cell's, and is positive where its positive end is on top. Numbers differ from state to state. Positions are those of the reacting atom, its ligands and their bonded neighbours, or of the atoms around a vacancy, with the vacuum along +z.", "each": [{"state": "the starting surface", "formula": "Mg₄₈O₄₈", "bonded_neighbours_Å": {"Mg74": "O58 2.08, O90 2.10, O89 2.10, O85 2.10, O86 2.10"}, "bonds_that_tie_it_to_the_surface_Å": {"Mg74": [2.08, 2.1, 2.1, 2.1, 2.1]}, "bader_charges_e": {"Mg74": 1.74}, "gap_eV": {"r²SCAN+rVV10": 4.09, "HSE06-D3(BJ)": 4.89}, "band_edges_from_the_vacuum_eV": {"r²SCAN+rVV10": {"highest_filled": -5.45, "lowest_empty": -1.36}, "HSE06-D3(BJ)": {"highest_filled": -6.1, "lowest_empty": -1.22}}, "dipole_e_Å": 0.0, "positions_Å": "O58 5.91 2.96 8.12; Mg74 5.91 2.96 10.20; O85 4.43 1.48 10.24; O86 4.43 4.44 10.24; O89 7.40 1.48 10.24; O90 7.40 4.44 10.24"}, {"state": "NbCl₅", "formula": "NbCl₅", "bonded_neighbours_Å": {"Nb1": "Cl6 2.27, Cl4 2.27, Cl5 2.27, Cl2 2.32, Cl3 2.32"}, "bader_charges_e": {"Nb1": 2.41, "Cl6": -0.47}}, {"state": "the surface with 1 Nb in place of its Mg atom, and 3 Cl adsorbed", "formula": "Mg₄₇NbO₄₈Cl₃", "other_starts_relaxed_by_dft_lie_higher_by_eV": [0.07, 0.08, 0.13], "bonded_neighbours_Å": {"Nb96": "O85 1.90, O84 1.91, O88 2.07, O89 2.07, O58 2.21, Cl99 2.33, Mg70 3.41"}, "bonds_that_tie_it_to_the_surface_Å": {"Nb96": [1.9, 1.91, 2.07, 2.07, 2.21]}, "ligands'_bonds_to_metal_atoms_Å": ["Cl: Cl97–Mg69 2.46, Cl97–Mg70 2.52", "Cl: Cl98–Mg70 2.52, Cl98–Mg71 2.46", "Cl: Cl99–Nb96 2.33"], "bader_charges_e": {"Nb96": 2.75, "Cl97": -0.87, "Cl98": -0.87, "Cl99": -0.59, "sum over the ligands": -2.33}, "gap_eV": {"r²SCAN+rVV10": 3.1, "HSE06-D3(BJ)": 4.11}, "band_edges_from_the_vacuum_eV": {"r²SCAN+rVV10": {"highest_filled": -6.8, "lowest_empty": -3.7}, "HSE06-D3(BJ)": {"highest_filled": -7.44, "lowest_empty": -3.33}}, "dipole_e_Å": -1.34, "positions_Å": "O58 5.94 2.96 8.21; Mg69 2.87 -0.02 10.43; Mg70 2.56 2.96 11.11; Mg71 2.87 5.94 10.43; O84 4.64 1.55 10.19; O85 4.64 4.37 10.19; O88 7.38 1.54 10.18; O89 7.38 4.38 10.18; Nb96 5.90 2.96 10.42; Cl97 3.00 1.02 12.66; Cl98 3.00 4.90 12.66; Cl99 6.12 2.96 12.73"}, {"state": "MgCl₂", "formula": "MgCl₂", "bonded_neighbours_Å": {"Mg1": "Cl3 2.17, Cl2 2.17"}, "bader_charges_e": {"Mg1": 1.7, "Cl2": -0.85, "Cl3": -0.85}, "homo_lumo_gap_eV": {"r²SCAN+rVV10": 5.94, "HSE06-D3(BJ)": 6.44}, "positions_Å": "Mg1 8.50 8.00 8.00; Cl2 10.53 7.66 8.71; Cl3 6.48 8.34 7.29"}]}, "run_times": ["r²SCAN+rVV10 relaxation in our DFT code, with the learned potential PET-MAD choosing the steps, 5 runs (96 to 99 atoms): 31 to 94 s each on 16 vCPUs (AMD EPYC, Intel Xeon).", "r²SCAN+rVV10 single point in our DFT code, with a search for lower electronic states, 5 runs (96 to 99 atoms): 44 to 203 s each on 16 vCPUs (AMD EPYC, Intel Xeon).", "search for low forms with the learned potential PET-MAD and D3(BJ), 4 runs (97 to 99 atoms): 975 to 1,869 s each on 16 vCPUs (AMD EPYC, Intel Xeon).", "search for low forms with the learned potential PET-MAD and D3(BJ) (96 atoms): 1,757 s on 32 vCPUs (AMD EPYC).", "rev-vdW-DF2 single point in our DFT code, with a search for lower electronic states, 2 runs (96 to 99 atoms): 24 to 90 s each on 16 vCPUs (AMD EPYC, Intel Xeon).", "RPBE single point in our DFT code, with a search for lower electronic states, 2 runs (96 to 99 atoms): 19 to 88 s each on 16 vCPUs (AMD EPYC, Intel Xeon).", "HSE06-D3(BJ) single point in our DFT code, with a search for lower electronic states, 2 runs (96 to 99 atoms): 13 to 15 s each on one H100.", "ωB97M-V single point in our DFT code, with a search for lower electronic states (96 atoms): 21 s on one H200.", "search for a molecule's low forms with the learned potential OrbMol-v2, 2 runs (3 to 6 atoms): 8 to 24 s each on 8 vCPUs (AMD EPYC).", "r²SCAN+rVV10 relaxation of a molecule in our DFT code, with the learned potential OrbMol-v2 choosing the steps, 2 runs (3 to 6 atoms): 14 to 29 s each on 16 vCPUs (AMD EPYC).", "r²SCAN+rVV10 single point of a molecule in our DFT code, with a search for lower electronic states, 2 runs (3 to 6 atoms): 36 to 67 s each on 8 vCPUs (AMD EPYC).", "rev-vdW-DF2 single point of a molecule in our DFT code, with a search for lower electronic states, 2 runs (3 to 6 atoms): 24 to 49 s each on 8 vCPUs (AMD EPYC).", "RPBE single point of a molecule in our DFT code, with a search for lower electronic states, 2 runs (3 to 6 atoms): 12 to 21 s each on 8 vCPUs (AMD EPYC).", "HSE06-D3(BJ) single point of a molecule in our DFT code, with a search for lower electronic states (6 atoms): 12 s on one H200.", "ωB97M-V single point of a molecule in our DFT code, with a search for lower electronic states (6 atoms): 22 s on one H200.", "ωB97M-V single point in our DFT code, with a search for lower electronic states (99 atoms): 26 s on one H100.", "HSE06-D3(BJ) single point of a molecule in our DFT code, with a search for lower electronic states (3 atoms): 25 s on 8 vCPUs (AMD EPYC).", "ωB97M-V single point of a molecule in our DFT code, with a search for lower electronic states (3 atoms): 52 s on 8 vCPUs (AMD EPYC)."]}